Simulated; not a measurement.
{"formula": "Cu5Si2S7", "space_group": "Cc", "property": "plasma frequency and Fermi velocity", "method": {"name": "r²SCAN", "program": "The DFT code and BoltzTraP2 26.3.1", "known_error": "In our tests on 28 metals, its plasma frequencies missed the measured ones by 13% in the median and were mostly too high, most of all in the magnets Fe and FeSn, at 1.7 and 2.6 times the measured."}, "notes": ["BoltzTraP2 interpolated the bands from 896 irreducible k-points. The sums over the Fermi surface are at 300 K, without spin–orbit coupling. The plasma frequency is Drude's, unscreened. All electrons are taken to have one mean free path λ, which isn't calculated. Correlations that make electrons heavier are left out.", "The remaining notes are on the crystal's structure and ground state.", "A real form can lie above another if it is made at high pressure or temperature. DFT can also misrank two forms, as r²SCAN puts rutile above anatase, and hcp Co above bcc."], "caution": "The crystal's structure or ground state is in some doubt; see the notes after the results.", "values": {"plasma_frequency_eV": 1.28, "rms_fermi_velocity_1e5_m_per_s": 1.39, "resistivity_times_mean_free_path_1e-16_ohm_m2": 46.3, "lowest_plasma_frequency_eV": 1.05, "highest_plasma_frequency_eV": 1.49, "resistivity_times_mean_free_path_along_best_axis_1e-16_ohm_m2": 35.8, "resistivity_times_mean_free_path_along_worst_axis_1e-16_ohm_m2": 66.3}, "structure": {"cell": {"a": 16.249, "b": 6.304, "c": 9.544, "beta": 92.19}, "sites": [["Cu", "4a", 0, 0.1464, 0], ["Cu", "4a", 0.0682, 0.3261, 0.3533], ["Cu", "4a", 0.2147, 0.3355, 0.0727], ["Cu", "4a", 0.2846, 0.1762, 0.4361], ["Cu", "4a", 0.4292, 0.1718, 0.1474], ["Si", "4a", 0.1395, 0.1713, 0.7077], ["Si", "4a", 0.3554, 0.3356, 0.7755], ["S", "4a", 0.0391, 0.3266, 0.802], ["S", "4a", 0.1076, 0.1491, 0.1593], ["S", "4a", 0.171, 0.3302, 0.5215], ["S", "4a", 0.2475, 0.1695, 0.8631], ["S", "4a", 0.3195, 0.3443, 0.2348], ["S", "4a", 0.3915, 0.1692, 0.5934], ["S", "4a", 0.4516, 0.3204, 0.9339]], "relaxed_in": "r²SCAN", "starting_structure": "a measured one from the Crystallography Open Database"}, "ground_state": {"method": "r²SCAN", "program": "dft", "energy_above_hull_meV_per_atom": 8, "magnetic_order": "none"}, "notes_on_the_results": {"notes": ["The plasma frequency is 1.49 eV at 7° from the normal to the ab plane, 1.27 along b and 1.05 at 7° from a, with a root mean square of 1.28. On their own k-mesh, these sums have 0.57 states per eV and atom at the Fermi level.", "The resistivity times λ is 35.8 × 10⁻¹⁶ Ω m² at 3° from the normal to the ab plane, 45.9 along b and 66.3 at 3° from a, with a harmonic mean of 46.3.", "The remaining notes are on the crystal's structure and ground state.", "The crystal lies 8 meV per atom above another structure of this formula, one built by analogy with a form of Cu₅Sn₂S₇, in space group C2.", "The ground state's Fermi level lies about 0.2 eV below a gap of about 2.1 eV, with 2 holes between them for every 28 atoms."]}, "run_times": {"this_property": ["r²SCAN single point with band energies, 8 runs (28 atoms, 108 k-points): from 49 s (bands at 50 k-points) to 3.0 min (bands at 320 k-points) on 16 vCPUs (AMD EPYC), summing to 18 min.", "BoltzTraP2, band interpolation and Boltzmann transport, 4 runs (28 atoms): from 3 s (8 bands, 50 irreducible k-points) to 7 s (9 bands, 896 irreducible k-points) on 4 vCPUs (AMD EPYC), summing to 16 s.", "Together these used 4.9 vCPU-hours."]}}